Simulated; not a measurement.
{"formula": "YbAl2", "space_group": "Fd-3m", "property": "relaxed structure and ground state", "method": {"name": "r²SCAN", "program": "ABINIT 10.8.3", "in_general": "The crystal is relaxed with density functional theory in ABINIT, a plane-wave PAW code, using r²SCAN, a meta-GGA functional, with spin. DFT starts from a learned potential's guess (PET-MAD or PET-OMat) where that lies near the starting structure, and from the starting structure too where the guess goes far. A few collinear magnetic orders are tried wherever a moment survives, and the relaxation keeps the starting symmetry unless such an order lowers it. All this is at 0 K, for perfectly ordered crystals, without zero-point energy, spin–orbit coupling, a Hubbard U or long-range dispersion forces. ABINIT's PAW files are the JTH set, which was made with PBE.", "caveats": ["r²SCAN binds trivalent Yb too weakly, by about 0.6 eV for each Yb atom beyond its usual error, and divalent YbCl₂ by 0.4, in our tests against measurement. It also puts Yb's filled 4f levels too high, which narrows the gap of a compound of divalent Yb or closes it."]}, "values": {"volume_Å3_per_atom": 20.01, "density_g_per_cm3": 6.28, "formation_energy_eV_per_atom": -0.495, "band_gap_eV": 0.0, "magnetic_order": "none"}, "structure": {"origin_choice": 2, "cell": {"a": 7.83}, "sites": [["Yb", "8a", 0.125, 0.125, 0.125], ["Al", "16d", 0.5, 0.5, 0.5]], "relaxed_in": "r²SCAN", "starting_structure": "a calculated one from the Materials Project", "before_relaxation": {"space_group": "Fd-3m", "origin_choice": 2, "cell": {"a": 7.973}, "sites": [["Yb", "8a", 0.125, 0.125, 0.125], ["Al", "16d", 0.5, 0.5, 0.5]]}}, "notes_on_the_results": {"notes": ["Relaxed YbAl₂: space group Fd-3m, 6 atoms in the primitive cell, 20.01 Å³ per atom, 6.28 g/cm³", "Neighbours: Yb has 12 Al at 3.25 Å and 4 Yb at 3.39 Å. Al has 6 Al at 2.77 Å and 6 Yb at 3.25 Å [icosahedron].", "Formation energy: −0.495 eV per atom, from fcc Yb (space group Fm-3m) and fcc Al (space group Fm-3m).", "Magnetism: no moments. No lower state came from starting with parallel spins.", "Band gap (r²SCAN): none, so it is a metal. The density of states at the Fermi level, averaged over about 0.1 eV, is 0.92 per eV per atom."]}, "run_times": {"this_calculation": ["ABINIT, r²SCAN single point, 4 runs (6 atoms): from 93 s (6×6×6 k-mesh, light settings) to 5.4 min (6×6×6 k-mesh, spin-polarised, light settings) on 16 vCPUs (AMD EPYC), summing to 13 min.", "The learned potential PET-OMat, finite-difference Hessian to precondition DFT's relaxation (6 atoms): 9 s on 4 vCPUs (AMD EPYC).", "ABINIT, r²SCAN relaxation (6 atoms, 6×6×6 k-mesh, 4 steps): 8.3 min on 16 vCPUs (AMD EPYC).", "ABINIT, r²SCAN single point with band energies (6 atoms, 7×7×7 k-mesh, bands at 45 k-points): 2.7 min on 16 vCPUs (AMD EPYC).", "Together these used 6.4 vCPU-hours."]}}